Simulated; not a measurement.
{"formula": "Ag3Sn2Ge3P6", "space_group": "I-43m", "property": "point defect", "of": {"defect": "N on P's site"}, "method": {"name": "DD-RSH-CAM supercell at one k-point, with the atoms held where r²SCAN left them after a search in PBEsol, and corrected for its size", "program": "VASP 6.6.1, with our DFT code for the band gap and the permittivities, and pydefect 0.10.1 for the correction", "known_error": "This sort of defect wasn't checked systematically, but donors' levels deeper than 0.1 eV were 0.4 eV from measured ones on average, and anion vacancies' 0.2 eV."}, "notes": ["Those differ slightly, which adds to the error of any difference between the runs, and can by itself fail a check.", "Charges from +2 to −2 were calculated, in a supercell of 56 atoms whose images lie 10.5 Å apart. There, at one mean-value k-point, away from Γ, VASP relaxed 16 defect structures with PBEsol, and then, with r²SCAN, the best at each charge that the defect held. A relaxation stops, often at its first step in the second functional, once it is predicted to gain under 4 meV more in the first or 8 meV in the second, and that gain is counted. One that runs out of steps may have up to 50 meV left. The size correction (after Kumagai and Oba) uses a static permittivity of 19.5, from our DFT code's perturbation theory with r²SCAN. That functional gives this crystal a direct gap of only 0.35 eV, so the permittivity is a rough one, from a coarse k-mesh that avoids the points of high symmetry.", "An electron that might trap itself beside it wasn't sought. Only the nearest neighbours are listed, so longer bonds may be left out."], "caution": "The crystal's structure or ground state is in some doubt; see the notes after the results.", "values": {"host_band_gap_eV": 0.4, "stable_charges": [0], "transition_levels": []}, "structure": {"cell": {"a": 10.541}, "sites": [["Ag", "12e", 0.1941, 0, 0], ["Sn", "8c", 0.2064, 0.2064, 0.2064], ["Ge", "12d", 0.25, 0.5, 0], ["P", "24g", 0.1253, 0.1253, 0.6341]], "relaxed_in": "r²SCAN", "starting_structure": "a measured one from the Crystallography Open Database"}, "ground_state": {"method": "r²SCAN", "program": "our DFT code", "energy_above_hull_meV_per_atom": 0, "magnetic_order": "none"}, "notes_on_the_results": {"notes": ["VASP then ran DD-RSH-CAM on one of the defect's structures and on the perfect cell, with the atoms held. Those are the states that were stable in r²SCAN or might become so, and the hybrid hasn't tested any other charge. The valence-band top is the perfect cell's highest level, moved by r²SCAN's step from its k-point to the true top, and the gap of 0.4 eV is DD-RSH-CAM's by our DFT code. These values leave out spin–orbit coupling, which hardly changes the ground state's gap. DD-RSH-CAM's share of exact exchange falls from 100% at short range to 5% at long range, which is the inverse of the crystal's electronic permittivity, and is half way between at 0.4 Å.", "The defect is neutral at every Fermi level, with no level found in the gap. No positive state was found to be stable in the gap. No negative state was found to be stable in the gap.", "Counting from the valence-band top, the study from r²SCAN's energies, in HSE06's gap of 0.5 eV, has no level in the gap.", "At a charge of 0, it has 2 Ge at 1.91 Å and 1 Sn at 2.25 Å, where P had 2 Ge at 2.34 Å, 1 Ag at 2.60 Å and 1 Sn at 2.62 Å (of which 1 Ag is now 3.25 Å away), and lies 0.5 Å off the site.", "The remaining notes are on the crystal's structure and ground state.", "The ground state's band edges weren't searched for again with spin–orbit coupling, so its gap with that may be too wide.", "In r²SCAN, a gap as narrow as this crystal's is often half the real one, or less."]}, "run_times": {"this_property": ["Our DFT code, r²SCAN DFPT permittivity and Born charges with their ground state (28 atoms, 4×4×4 k-mesh, further k-points of its own for the field's response): 3.8 min on 16 vCPUs (AMD EPYC).", "Our DFT code, RPA@r²SCAN dielectric matrix at one q-point with its ground state (28 atoms, 1 k-point, 2,443 empty bands, 100 eV screening cutoff): 76 s on 16 vCPUs (AMD EPYC).", "Our DFT code, DD-RSH-CAM single point (28 atoms, 3×3×3 k-mesh): 3.0 min on 16 vCPUs (AMD EPYC).", "Our DFT code, DD-RSH-CAM's screened stand-in single point with band energies (28 atoms, 3×3×3 k-mesh, bands at 4 k-points): 3.6 min on 32 vCPUs (AMD EPYC).", "Our DFT code, r²SCAN single point (28 atoms, 3×3×3 k-mesh): 25 s on 4 vCPUs (AMD EPYC).", "Our DFT code, HSE06 single point with band energies (28 atoms, 3×3×3 k-mesh, bands at 4 k-points): 2.5 min on 32 vCPUs (AMD EPYC).", "Our DFT code, r²SCAN single point with band energies (28 atoms, 32 k-points, bands at 4 k-points): 43 s on 4 vCPUs (AMD EPYC).", "Our DFT code, r²SCAN DFPT permittivity and Born charges with their ground state (28 atoms, 3×3×3 k-mesh): 13 min on 16 vCPUs (AMD EPYC).", "Our DFT code, r²SCAN DFPT Γ-point phonons with their ground state (28 atoms, 3×3×3 k-mesh): 43 min on 16 vCPUs (AMD EPYC).", "pydefect, finite-size charge corrections, 14 runs: 2 to 3 s each on 4 vCPUs, summing to 32 s.", "Its runs, timed or not, include those on the perfect crystal, and the semilocal search for the defect's structures."]}}